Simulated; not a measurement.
{"formula": "Mg3Au2Zn", "space_group": "P4/mmm", "property": "Mössbauer parameters", "of": {"nucleus": "197Au"}, "method": {"name": "r²SCAN", "program": "dft", "known_error": "Those of linear gold(I) were 11 to 38% too small, and those of square-planar gold(III) up to 1.9 mm/s off, most of all where the measured one is near zero."}, "notes": ["Spin–orbit coupling is left out, which can move the gradients at and beside Au. In our tests it moved some heavy elements' by next to nothing, and Bi's in Bi₂Se₃ by over half.", "The line was fitted to shifts from −1.47 to +2.45 mm/s, so one outside that range may be further off."], "caution": "The crystal's structure or ground state is in some doubt; see the notes after the results.", "values": {"sites": {"Au": {"isomer_shift_mm_per_s": null, "quadrupole_splitting_mm_per_s": -0.31, "Vzz_1e21_V_per_m2": -2.96, "asymmetry": 0, "Vzz_axis": "along c"}}}, "structure": {"cell": {"a": 3.312, "c": 9.543}, "sites": [["Mg", "1a", 0, 0, 0], ["Mg", "2g", 0, 0, 0.3302], ["Au", "2h", 0.5, 0.5, 0.1693], ["Zn", "1d", 0.5, 0.5, 0.5]], "relaxed_in": "r²SCAN", "starting_structure": "a calculated one from the Alexandria database"}, "ground_state": {"method": "r²SCAN", "program": "dft", "energy_above_hull_meV_per_atom": 36, "magnetic_order": "none"}, "notes_on_the_results": {"notes": ["The parameters are for atoms at rest. Velocities are for the γ ray of 77.3 keV. The splitting has the sign of eQVzz, for the ground level's tabulated quadrupole moment Q of +547 mb (Stone, IAEA, INDC(NDS)-0833, 2021).", "At Au the isomer shift comes out as +4.43 mm/s.", "By Löwdin's projections in the DFT code, Au's d orbitals hold 9.83 electrons, and dxy + dx²−y² − (dxz + dyz)/2 − dz² is 0.00, with z along the axis of Vzz. These counts move charge from anions to cations, so they compare only between sites with like neighbours, and to about 0.03 electron. A positive imbalance makes Vzz more positive, but uneven p orbitals, which aren't counted, often outweigh it.", "The isomer shift is against a source in Pt, from the density at the nucleus by a straight line that is fitted to the measured shifts of 12 sites. It misses those by nearly a fifth of their range, so the shift isn't given as a value.", "The remaining notes are on the crystal's structure and ground state.", "Another structure of this formula, one from Alexandria in space group Cmmm, lies 8 meV per atom below the crystal."]}, "run_times": {"this_property": ["r²SCAN single point with electric field gradients (6 atoms, 3,888 k-points): 43 s on 4 vCPUs (Intel Xeon).", "r²SCAN single point with electric field gradients on a coarser k-mesh as a check (6 atoms, 1,800 k-points): 18 s on 4 vCPUs (Intel Xeon).", "r²SCAN single point (6 atoms, 864 k-points): 17 s on 4 vCPUs (Intel Xeon).", "Together these used 5.2 vCPU-minutes."]}}